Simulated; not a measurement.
{"formula": "Sr3UO2(TeO3)4", "space_group": "C2/c", "property": "refractive index and optical absorption", "method": {"name": "r²SCAN by independent particles, moved to HSE06's gap, without excitons, local fields, phonons or spin–orbit coupling", "program": "dft", "known_error": "In our tests on 54 crystals with direct gaps over 1.2 eV, it missed the refractive index measured below the gap by 3% on average, while Abbe numbers were about a quarter too high, and absorption near the edge was often only half the measured."}, "notes": ["The onsets share the error of HSE06's gap.", "Coordinates of k are in the reciprocal axes of the conventional cell.", "The remaining notes are on the crystal's structure and ground state.", "Where empty 5f levels set the gap, that in r²SCAN can be far narrower than a hybrid functional's, and we haven't tested it against measurement.", "With spin–orbit coupling a gap in r²SCAN is usually too narrow, so it needn't be nearer the real one than the gap without."], "caution": "Some of these results are doubtful; see the notes after them.", "structure": {"cell": {"a": 20.728, "b": 5.677, "c": 13.18, "beta": 93.81}, "sites": [["Sr", "4e", 0, 0.7205, 0.25], ["Sr", "8f", 0.0602, 0.2319, 0.057], ["U", "4c", 0.25, 0.25, 0], ["Te", "8f", 0.1009, 0.2759, 0.3708], ["Te", "8f", 0.1735, 0.2894, 0.6624], ["O", "8f", 0.0407, 0.4933, 0.4136], ["O", "8f", 0.0445, 0.0202, 0.3838], ["O", "8f", 0.0883, 0.3653, 0.2341], ["O", "8f", 0.0917, 0.169, 0.6343], ["O", "8f", 0.1699, 0.4752, 0.0592], ["O", "8f", 0.1929, 0.1562, 0.8965], ["O", "8f", 0.2172, 0.0517, 0.5938]], "relaxed_in": "r²SCAN", "starting_structure": "a measured one from the Crystallography Open Database"}, "values": {"refractive_index_at_long_wavelengths": 1.85, "electronic_permittivity": 3.44, "refractive_index_at_589_nm": 1.89, "refractive_index_at_589_nm_by_polarisation": {"at 46° from a": 1.85, "at 43° from c": 1.91, "along b": 1.92}, "birefringence_at_long_wavelengths": 0.062, "birefringence_at_589_nm": 0.075, "abbe_number": 32, "onset_of_direct_absorption_at_1_per_μm_eV": 4.0, "onset_above_band_gap_eV": 0.29, "onset_of_direct_absorption_at_10_per_μm_eV": 5.26, "direct_absorption_at_589_nm_per_μm": 0, "efficiency_of_an_ideal_solar_cell_0.5_μm_thick_by_direct_absorption_percent": 0.1}, "ground_state": {"method": "r²SCAN", "program": "dft", "energy_above_hull_meV_per_atom": 0, "magnetic_order": "none"}, "notes_on_the_results": {"notes": ["Every transition is moved up by 1.49 eV, which makes the least direct gap 3.72 eV, as in HSE06. That is also its band gap, to within 0.02 eV.", "The transition across r²SCAN's least direct gap, at a point near k = (0, 0.37, 0), is forbidden or nearly so: its Kane energy 2|p|²/m is under 0.01 eV. The first transition at that point whose mean Kane energy is 1 eV or more lies 3.04 eV higher.", "Some polarisation reaches 1 per μm at 3.98 eV, and at 4.55 eV all of them do, a spread of 0.57 eV. The first polarisation lies along b and the last at 42° from a, 90° apart. In between, the strongest absorption falls back to 1.0 per μm, at 4.13 eV.", "Up to 11 eV, the mean ε₂, smoothed by 0.1 eV, has peaks of 0.71 at 4.7 eV, 3.7 at 7.5 eV and 3.8 at 9.5 eV.", "With an empty 5f shell, the real absorption can begin far under HSE06's gap. UO₃'s begins about 1 eV under it (Wei et al., Chem. Sci. 16, 6744, 2025), and uranyl salts absorb from 2.5 eV (Skrodzki et al., Sci. Rep. 8, 11629, 2018), though our HSE06 gives UO₂F₂ a gap of 5.0 eV. If p, d or f levels of uranium and Te form a band edge, spin–orbit coupling mixes them, which can brighten a weak or forbidden transition, though not one that parity forbids, and can shrink the spread between polarisations. r²SCAN misplaces the f levels of uranium, so the transitions from or to them are unreliable.", "Spin–orbit coupling, which is left out, narrows the least direct gap by 0.16 eV, and may move the onsets by as much.", "A uranyl group also absorbs light from about 2.5 eV (Skrodzki et al., 2018, Sci. Rep. 8, 11629), by an excitation within the group, which a band gap leaves out.", "The remaining notes are on the crystal's structure and ground state.", "The ground state's band edges weren't searched for again with spin–orbit coupling, so its gap with that may be too wide."]}, "run_times": {"this_property": ["HSE06 single point with band energies (44 atoms, 15 k-points, bands at 6 k-points): 7.0 min on 32 vCPUs (AMD EPYC).", "r²SCAN single point with independent-particle optics (44 atoms, 30 k-points, 400 bands, k·p interpolation between the k-points): 78 s on 16 vCPUs (AMD EPYC).", "r²SCAN single point with independent-particle optics (44 atoms, 30 k-points, 1 k-point for the optics, 121 empty bands): 52 s on 16 vCPUs (AMD EPYC).", "Together these used 4.3 vCPU-hours."]}}